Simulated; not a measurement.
{"material": "amorphous Ta₅₆Nb₄₄ oxide", "nominal_atomic_percent": {"Nb": 12.57, "O": 71.43, "Ta": 16.0}, "how_its_cells_were_made": "The learned potential PET-MAD-S 1.6 cooled 6 melts of about 98 atoms (starting temperature 3900 to 4200 K) at 86 to 93 K/ps, with its pressure corrected to DFT's, to 45% of their starting temperature, and then to 300 K in a few ps. VASP, in r²SCAN+rVV10 without spin, then relaxed each glass's atoms and volume at 0 K. Springs kept the hot anions from pairing. So fast a quench leaves more disorder than a real glass has, and the composition may really crystallise or unmix.", "cell": "Number 2 of 6. One cell's values scatter about the glass's.", "atoms_in_the_cell": {"Nb": 13, "O": 70, "Ta": 15}, "structure": {"method": "A learned potential's quench, last relaxed in r²SCAN+rVV10 by our DFT code.", "cubic_cell_side_angstrom": 11.484, "positions_angstrom": {"Nb": [[1.95, 9.06, 10.78], [11.35, 2.57, 0.27], [1.46, 2.4, 5.94], [3.76, 9.23, 3.1], [8.6, 4.12, 0.04], [10.98, 7.29, 4.86], [4.26, 1.43, 10.14], [0.23, 10.64, 4.71], [0.74, 7.42, 1.92], [6.4, 9.33, 1.61], [9.51, 10.33, 6.88], [5.38, 8.6, 9.55], [5.33, 4.03, 0.59]], "O": [[0.56, 1.96, 7.53], [5.51, 4.38, 2.41], [10.29, 9.28, 5.41], [6.46, 4.94, 10.9], [10.32, 7.44, 1.22], [10.54, 11.15, 8.36], [7.83, 8.23, 2.23], [6.1, 1.59, 7.16], [6.43, 4.33, 7.71], [4.62, 10.77, 6.28], [2.64, 10.63, 0.27], [2.5, 7.93, 2.4], [0.14, 8.53, 3.53], [2.51, 7.48, 6.78], [5.92, 6.89, 9.22], [2.5, 3.96, 4.98], [11.37, 11.3, 3.02], [8.42, 6.38, 8.03], [9.16, 7.01, 4.36], [5.12, 3.19, 5.08], [7.55, 11.1, 1.56], [2.68, 3.75, 2.63], [7.02, 2.86, 0.72], [11.45, 3.32, 2.16], [11.22, 1.43, 10.17], [0.74, 10.54, 10.05], [2.33, 10.54, 2.96], [5.08, 8.09, 2.14], [9.32, 2.26, 0.48], [4.78, 0.07, 8.93], [10.93, 5.97, 3.14], [5.15, 10.48, 2.58], [2.19, 5.8, 9.43], [11.02, 6.5, 9.31], [3.2, 2.38, 6.86], [0.17, 3.36, 4.83], [1.43, 5.15, 7.08], [4.05, 5.89, 4.34], [6.24, 9.15, 11.26], [4.28, 2.55, 0.3], [1.51, 8.43, 8.96], [11.22, 7.13, 6.7], [0.73, 9.22, 0.94], [4.71, 2.83, 9.09], [2.17, 10.94, 7.7], [10.62, 0.16, 5.82], [8.44, 6.46, 10.56], [1.48, 9.58, 5.65], [10.42, 4.38, 11.44], [8.51, 0.25, 10.31], [8.32, 5.27, 1.67], [3.73, 8.51, 10.61], [4.12, 4.97, 6.93], [9.77, 9.06, 10.4], [7.78, 10.96, 6.63], [8.35, 3.92, 9.67], [9.23, 8.83, 7.91], [1.34, 5.59, 1.63], [2.41, 1.28, 9.77], [1.39, 7.23, 11.42], [6.57, 9.73, 8.61], [3.88, 8.85, 4.9], [10.71, 11.24, 0.64], [4.14, 8.85, 8.08], [1.25, 1.42, 1.03], [1.24, 6.16, 4.57], [1.32, 3.66, 11.07], [1.54, 0.84, 5.05], [5.92, 0.74, 11.09], [3.87, 5.26, 0.18]], "Ta": [[4.93, 3.18, 7.03], [2.08, 5.36, 11.25], [0.91, 4.36, 3.35], [10.21, 10.88, 10.4], [4.18, 4.16, 3.76], [1.07, 6.75, 8.16], [5.98, 11.23, 7.44], [7.2, 5.37, 9.01], [1.13, 11.1, 1.49], [9.08, 6.79, 2.4], [1.03, 0.55, 8.73], [9.43, 7.44, 9.35], [2.78, 5.8, 5.91], [7.59, 0.97, 0.32], [3.13, 9.53, 6.65]]}}, "density": {"method": "The volume that VASP's r²SCAN+rVV10 gave after the learned potential's quench.", "known_error": "It was 4% from the measured density (root mean square) in 45 oxide glasses and dense films.", "g_per_cm3": 5.53}, "thermal_conductivity": {"method": "Calculated by the harmonic theory of Allen and Feldman, in r²SCAN+rVV10 without spin, by our plane-wave PAW DFT code. That relaxed the cell's atoms again at its volume, to 0.003 eV/Å, and found its force constants by perturbation theory, at 500 eV and Γ. They were interpolated to 4×4×4 wavevectors, with the long-ranged forces of the Born charges. A mode's diffusivity sums its couplings to the others by the heat flux, and we gave that sum's delta function a Gaussian's standard deviation of 1.2 meV, which is four spacings of the lower half of the modes. The modes have Bose–Einstein statistics, and the structure is frozen at every temperature. Anharmonicity, the long free paths of sound waves, any electrons' heat and a film's interfaces are left out.", "known_error": "It usually reads low, and it failed its check on films. For about 55 bulk oxide glasses at room temperature, it gave a median 0.8 of the measured value, and 0.65 to 1.1 for eight in ten. About a quarter of those were measured as diffusivities, which we multiplied by our own heat capacities. For 19 oxide and nitride films the median was 0.8 too, but that range was 0.5 to 1.6, and it predicted the changes between one laboratory's films no better than assuming none. In–Zn and In–Ga–Zn oxides read 0.45 to 0.75, and no oxide of Hf or Zr could be checked. Other temperatures are nearly unchecked, and the cold values can be much lower still, as Si₃N₄'s was at 100 K.", "at_300_k_w_per_m_k": 0.638, "along_x_y_and_z_at_300_k_w_per_m_k": [0.638, 0.601, 0.675], "by_temperature_w_per_m_k": {"100 K": 0.335, "150 K": 0.451, "200 K": 0.533, "250 K": 0.594, "300 K": 0.638, "400 K": 0.696, "500 K": 0.73, "600 K": 0.751}}, "dielectric_response": {"method": "Perturbation theory in r²SCAN+rVV10 by our DFT code, on a shifted 2×2×2 mesh, with the ions' part from the harmonic modes at Γ. One soft mode can dominate that part in a cell.", "known_error": "These weren't themselves checked against measurements. In 356 oxide cells both constants were a median 2% above those of a method in VASP, whose static constant erred by about 25% against measured oxides. That one was 1.6 to 1.8 times too high for five of nine films with much La or Zr, and only 0.4 to 0.6 of the four highest measured constants, those of Nb₂O₅, SrTa₂O₆, LaLuO₃ and a bismuth borate.", "electronic_dielectric_constant": 4.11, "static_dielectric_constant": 20.7, "mean_born_charges_e": {"Nb": 6.03, "O": -2.46, "Ta": 6.23}}, "run_times": ["r²SCAN+rVV10 relaxation, perturbation theory with a field and Allen–Feldman sums in our DFT code (98 atoms): 542 s on 16 vCPUs (AMD EPYC)."]}